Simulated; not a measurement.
{"formula": "MgAgBi", "space_group": "R3m", "property": "Bader charges", "method": {"name": "r²SCAN+rVV10, with Bader's analysis of the density", "program": "our DFT code", "known_error": "In our tests on over 100 crystals, our DFT code's and VASP's mean charges of an element differed by 0.01 e in the median, and by about 0.3 e at most, in perchlorates, where our DFT code's match a calculation with all the electrons."}, "notes": ["Sites are numbered by element in the order of the structure's list, and are given only where an element's atoms differ by 0.05 e or more.", "A Bader charge is not an oxidation state: in a salt it's usually smaller, and in an alloy it also counts how the atoms share the space.", "Our own script averages the atoms' charges, and gives any maximum of the density on a bond between two like atoms of a non-metal or metalloid to those atoms.", "Electrons between the atoms, as in an electride, count as an atom's unless the density has a maximum there.", "The values leave out spin–orbit coupling."], "structure": {"cell": {"a": 4.772, "c": 22.202}, "sites": [["Mg", "3a", 0, 0, 0], ["Mg", "3a", 0, 0, 0.4271], ["Ag", "3a", 0, 0, 0.1288], ["Ag", "3a", 0, 0, 0.6981], ["Bi", "3a", 0, 0, 0.2872], ["Bi", "3a", 0, 0, 0.8358]], "relaxed_in": "r²SCAN+rVV10", "starting_structure": "a calculated one from the Alexandria database"}, "values": {"mean_charges_e": {"Mg": 1.55, "Ag": -0.83, "Bi": -0.72}, "charges_of_unlike_sites_e": {"Bi1": -1.08, "Bi2": -0.37}, "mean_basin_volumes_Å3": {"Mg": 6.9, "Ag": 26.7, "Bi": 39.4}}, "ground_state": {"method": "r²SCAN+rVV10", "program": "our DFT code", "energy_above_hull_meV_per_atom": 91, "magnetic_order": "none"}, "notes_on_the_results": {"notes": ["The remaining notes are on the crystal's structure and ground state.", "Another structure of this formula, one built by analogy with a form of MgAgSb, in space group F-43m, lies 48 meV per atom below the crystal."]}, "run_times": {"this_property": ["Our DFT code, r²SCAN+rVV10 single point with Bader charges (6 atoms, 784 k-points): 62 s on 4 vCPUs (Intel Xeon)."]}}